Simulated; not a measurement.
{"material": "amorphous Si₀.₇Zn₀.₃O₁.₇ on 4H-SiC", "family": "amorphous insulators on GaN and silicon carbide", "design": {"channel": "4H-SiC", "host": "Si", "guest": "Zn", "share": 0.3, "nitrogen": 0}, "what": "one periodic stack of amorphous Si₀.₇Zn₀.₃O₁.₇ and 4H-SiC(0001), with two interfaces", "formula": "Zn12C120H24O80Si148", "method": "Quenched from the melt with the learned potential PET-MAD, and partly relaxed in r²SCAN with the channel's inner planes held. The barriers use this stack's line-up, HSE06 edges for the channel, and dielectric-dependent PBE0 edges for the vibrating glass. The channel is two mirrored halves, whose backs are capped with hydrogen and face each other across a gap.", "check_against_measurements": {"summary": "Barriers for holes were compared with 18 photoemission values from three groups, mostly of simple oxides on GaN. A change of insulator within one group's values was 0.63 eV off, against 1.03 eV for predicting no change, but among the metal oxides alone it was hardly better than predicting no change. Barriers for electrons failed the same check (1.6 eV off, no better than no change), and oxynitrides, the interface's own dipole and the other properties are unchecked.", "properties": {"barrier for holes": {"bar": "missed, with an error in a change of 0.63 eV, where 0.5 was allowed and predicting no change gives 1.03", "least_change_taken_as_resolved": "0.65 eV"}}, "failed": {"barrier for electrons": "an error in a change of 1.63 eV, against a bar of 0.50 and 1.60 for predicting no change"}}, "known_limit": "Against 12 measured cases on GaN and SiC, ten of this method's conduction edges were within about 0.8 eV, as often high as low. MgO's was about 3 eV too low, and that of an oxide of Al and Ti 1.5 eV too high. So a change in the barrier for electrons between insulators was no better than predicting none.", "caveats": ["By our own rule, a cell is partly crystallised if its cations' strongest Bragg peak is over half a perfect crystal's. Glassy ones have 0.15 to 0.4 of it, and some lie between.", "The hybrid's gaps of these glasses can miss those of real films by about 2 eV either way. Silica's is 9.9 eV against a measured 8.9 (Afanas'ev and Stesmans, 2000), and MgO's barriers on GaN are 2.3 eV for holes and 0.1 for electrons, against a measured 1.2 and 2.8 (Supardan and colleagues, 2019)."], "against_photoemission": "This very pair wasn't compared. In the check's SiO₂ on 4H-SiC, the insulator's conduction edge over the channel's valence edge is 0.13 eV above one group's measured value, and the barrier for holes is 0.88 eV above one group's measured value. This design may miss by another amount.", "quench_ps": 13.8, "partly_crystallised": false, "strongest_bragg_peak_of_the_cations": 0.278, "barriers_ev": {"electrons": 1.24, "holes": 3.224}, "r2scan_gap_at_one_k_point_ev": 2.639, "largest_force_left_ev_angstrom": 0.088, "structure_from_learned_potential": {"lattice_angstrom": [[9.228, 5.328, 0.0], [-9.228, 5.328, 0.0], [0.0, 0.0, 46.577]], "sites_fractional": [["Si", 0.0031, 0.5084, 0.586], ["Si", 0.1664, 0.8372, 0.5874], ["Si", 0.0018, 0.001, 0.5889], ["Si", 0.1697, 0.3369, 0.5868], ["Si", 0.3316, 0.6672, 0.5844], ["Si", 0.3336, 0.1722, 0.5886], ["Si", 0.4977, 0.5016, 0.5885], ["Si", 0.6598, 0.8351, 0.5908], ["Si", 0.4985, 0.9987, 0.5894], ["Si", 0.6684, 0.3434, 0.5887], ["Si", 0.8388, 0.6743, 0.5891], ["Si", 0.8466, 0.1849, 0.5926], ["C", 0.1677, 0.6729, 0.5731], ["C", 0.3357, 0.0054, 0.5759], ["C", 0.1659, 0.1677, 0.5744], ["C", 0.3345, 0.5014, 0.5731], ["C", 0.501, 0.837, 0.5734], ["C", 0.5004, 0.3368, 0.5745], ["C", 0.6672, 0.6706, 0.5772], ["C", 0.833, 0.0062, 0.5789], ["C", 0.6702, 0.1718, 0.5785], ["C", 0.8342, 0.5061, 0.5743], ["C", 0.0007, 0.837, 0.5735], ["C", 0.0044, 0.3399, 0.5744], ["Si", 0.1665, 0.6679, 0.5333], ["Si", 0.3338, 0.0012, 0.5347], ["Si", 0.1664, 0.1662, 0.5342], ["Si", 0.3336, 0.4997, 0.5335], ["Si", 0.5009, 0.8344, 0.5338], ["Si", 0.5, 0.3339, 0.5343], ["Si", 0.6667, 0.6675, 0.5352], ["Si", 0.8328, 0.0015, 0.5359], ["Si", 0.6677, 0.1674, 0.5357], ["Si", 0.8331, 0.5013, 0.5341], ["Si", 0.9999, 0.8338, 0.5339], ["Si", 0.0003, 0.3336, 0.5341], ["C", 0.1667, 0.5, 0.5209], ["C", 0.3333, 0.8333, 0.5209], ["C", 0.1667, 1.0, 0.5209], ["C", 0.3333, 0.3333, 0.5209], ["C", 0.5, 0.6667, 0.5209], ["C", 0.5, 0.1667, 0.5209], ["C", 0.6667, 0.5, 0.5209], ["C", 0.8333, 0.8333, 0.5209], ["C", 0.6667, 1.0, 0.5209], ["C", 0.8333, 0.3333, 0.5209], ["C", 0.0, 0.6667, 0.5209], ["C", 0.0, 0.1667, 0.5209], ["Si", 0.1667, 0.5, 0.4803], ["Si", 0.3333, 0.8333, 0.4803], ["Si", 0.1667, 1.0, 0.4803], ["Si", 0.3333, 0.3333, 0.4803], ["Si", 0.5, 0.6667, 0.4803], ["Si", 0.5, 0.1667, 0.4803], ["Si", 0.6667, 0.5, 0.4803], ["Si", 0.8333, 0.8333, 0.4803], ["Si", 0.6667, 1.0, 0.4803], ["Si", 0.8333, 0.3333, 0.4803], ["Si", 0.0, 0.6667, 0.4803], ["Si", 0.0, 0.1667, 0.4803], ["C", 0.1667, 0.6667, 0.4667], ["C", 0.3333, 0.0, 0.4667], ["C", 0.1667, 0.1667, 0.4667], ["C", 0.3333, 0.5, 0.4667], ["C", 0.5, 0.8333, 0.4667], ["C", 0.5, 0.3333, 0.4667], ["C", 0.6667, 0.6667, 0.4667], ["C", 0.8333, 0.0, 0.4667], ["C", 0.6667, 0.1667, 0.4667], ["C", 0.8333, 0.5, 0.4667], ["C", 0.0, 0.8333, 0.4667], ["C", 0.0, 0.3333, 0.4667], ["Si", 0.1667, 0.6667, 0.4262], ["Si", 0.3333, 0.0, 0.4262], ["Si", 0.1667, 0.1667, 0.4262], ["Si", 0.3333, 0.5, 0.4262], ["Si", 0.5, 0.8333, 0.4262], ["Si", 0.5, 0.3333, 0.4262], ["Si", 0.6667, 0.6667, 0.4262], ["Si", 0.8333, 0.0, 0.4262], ["Si", 0.6667, 0.1667, 0.4262], ["Si", 0.8333, 0.5, 0.4262], ["Si", 0.0, 0.8333, 0.4262], ["Si", 0.0, 0.3333, 0.4262], ["C", 1.0, 0.5, 0.4128], ["C", 0.1667, 0.8333, 0.4128], ["C", 0.0, 0.0, 0.4128], ["C", 0.1667, 0.3333, 0.4128], ["C", 0.3333, 0.6667, 0.4128], ["C", 0.3333, 0.1667, 0.4128], ["C", 0.5, 0.5, 0.4128], ["C", 0.6667, 0.8333, 0.4128], ["C", 0.5, 1.0, 0.4128], ["C", 0.6667, 0.3333, 0.4128], ["C", 0.8333, 0.6667, 0.4128], ["C", 0.8333, 0.1667, 0.4128], ["Si", 1.0, 0.5, 0.3721], ["Si", 0.1667, 0.8333, 0.3721], ["Si", 0.0, 0.0, 0.3721], ["Si", 0.1667, 0.3333, 0.3721], ["Si", 0.3333, 0.6667, 0.3721], ["Si", 0.3333, 0.1667, 0.3721], ["Si", 0.5, 0.5, 0.3721], ["Si", 0.6667, 0.8333, 0.3721], ["Si", 0.5, 1.0, 0.3721], ["Si", 0.6667, 0.3333, 0.3721], ["Si", 0.8333, 0.6667, 0.3721], ["Si", 0.8333, 0.1667, 0.3721], ["C", 0.1667, 0.6667, 0.3586], ["C", 0.3333, 0.0, 0.3586], ["C", 0.1667, 0.1667, 0.3586], ["C", 0.3333, 0.5, 0.3586], ["C", 0.5, 0.8333, 0.3586], ["C", 0.5, 0.3333, 0.3586], ["C", 0.6667, 0.6667, 0.3586], ["C", 0.8333, 0.0, 0.3586], ["C", 0.6667, 0.1667, 0.3586], ["C", 0.8333, 0.5, 0.3586], ["C", 0.0, 0.8333, 0.3586], ["C", 0.0, 0.3333, 0.3586], ["H", 0.1667, 0.6667, 0.3356], ["H", 0.3333, 0.0, 0.3356], ["H", 0.1667, 0.1667, 0.3356], ["H", 0.3333, 0.5, 0.3356], ["H", 0.5, 0.8333, 0.3356], ["H", 0.5, 0.3333, 0.3356], ["H", 0.6667, 0.6667, 0.3356], ["H", 0.8333, 0.0, 0.3356], ["H", 0.6667, 0.1667, 0.3356], ["H", 0.8333, 0.5, 0.3356], ["H", 0.0, 0.8333, 0.3356], ["H", 0.0, 0.3333, 0.3356], ["Si", 0.9911, 0.488, 0.9995], ["Si", 0.158, 0.8257, 0.9982], ["Si", 0.0048, 0.0034, 0.0005], ["Si", 0.1648, 0.3264, 0.9987], ["Si", 0.3356, 0.6733, 0.9973], ["Si", 0.3267, 0.162, 0.0004], ["Si", 0.5041, 0.5014, 0.9999], ["Si", 0.667, 0.8275, 0.0011], ["Si", 0.4987, 0.0053, 0.0011], ["Si", 0.6643, 0.334, 0.0014], ["Si", 0.8311, 0.6651, 0.0021], ["Si", 0.8249, 0.1538, 0.0009], ["C", 0.1623, 0.6593, 0.0115], ["C", 0.3272, 0.9944, 0.0129], ["C", 0.1673, 0.1674, 0.0153], ["C", 0.3331, 0.5016, 0.0106], ["C", 0.5014, 0.836, 0.0126], ["C", 0.4965, 0.3306, 0.0131], ["C", 0.6654, 0.6636, 0.0154], ["C", 0.8328, 0.9943, 0.014], ["C", 0.6666, 0.1684, 0.0146], ["C", 0.8326, 0.4987, 0.0142], ["C", 0.9979, 0.8323, 0.0137], ["C", 0.9959, 0.3251, 0.0122], ["Si", 0.166, 0.6651, 0.0531], ["Si", 0.3316, 0.9987, 0.0537], ["Si", 0.1669, 0.167, 0.0546], ["Si", 0.3331, 0.5005, 0.0529], ["Si", 0.4999, 0.8335, 0.0537], ["Si", 0.499, 0.3328, 0.054], ["Si", 0.6665, 0.6663, 0.055], ["Si", 0.8335, 0.999, 0.0543], ["Si", 0.6668, 0.1671, 0.0546], ["Si", 0.8336, 0.5, 0.0545], ["Si", 0.0, 0.8336, 0.054], ["Si", 0.9996, 0.3318, 0.0536], ["C", 0.1667, 0.5, 0.0675], ["C", 0.3333, 0.8333, 0.0675], ["C", 0.1667, 1.0, 0.0675], ["C", 0.3333, 0.3333, 0.0675], ["C", 0.5, 0.6667, 0.0675], ["C", 0.5, 0.1667, 0.0675], ["C", 0.6667, 0.5, 0.0675], ["C", 0.8333, 0.8333, 0.0675], ["C", 0.6667, 1.0, 0.0675], ["C", 0.8333, 0.3333, 0.0675], ["C", 0.0, 0.6667, 0.0675], ["C", 0.0, 0.1667, 0.0675], ["Si", 0.1667, 0.5, 0.1081], ["Si", 0.3333, 0.8333, 0.1081], ["Si", 0.1667, 1.0, 0.1081], ["Si", 0.3333, 0.3333, 0.1081], ["Si", 0.5, 0.6667, 0.1081], ["Si", 0.5, 0.1667, 0.1081], ["Si", 0.6667, 0.5, 0.1081], ["Si", 0.8333, 0.8333, 0.1081], ["Si", 0.6667, 1.0, 0.1081], ["Si", 0.8333, 0.3333, 0.1081], ["Si", 0.0, 0.6667, 0.1081], ["Si", 0.0, 0.1667, 0.1081], ["C", 0.1667, 0.6667, 0.1217], ["C", 0.3333, 0.0, 0.1217], ["C", 0.1667, 0.1667, 0.1217], ["C", 0.3333, 0.5, 0.1217], ["C", 0.5, 0.8333, 0.1217], ["C", 0.5, 0.3333, 0.1217], ["C", 0.6667, 0.6667, 0.1217], ["C", 0.8333, 0.0, 0.1217], ["C", 0.6667, 0.1667, 0.1217], ["C", 0.8333, 0.5, 0.1217], ["C", 0.0, 0.8333, 0.1217], ["C", 0.0, 0.3333, 0.1217], ["Si", 0.1667, 0.6667, 0.1622], ["Si", 0.3333, 0.0, 0.1622], ["Si", 0.1667, 0.1667, 0.1622], ["Si", 0.3333, 0.5, 0.1622], ["Si", 0.5, 0.8333, 0.1622], ["Si", 0.5, 0.3333, 0.1622], ["Si", 0.6667, 0.6667, 0.1622], ["Si", 0.8333, 0.0, 0.1622], ["Si", 0.6667, 0.1667, 0.1622], ["Si", 0.8333, 0.5, 0.1622], ["Si", 0.0, 0.8333, 0.1622], ["Si", 0.0, 0.3333, 0.1622], ["C", 1.0, 0.5, 0.1756], ["C", 0.1667, 0.8333, 0.1756], ["C", 0.0, 0.0, 0.1756], ["C", 0.1667, 0.3333, 0.1756], ["C", 0.3333, 0.6667, 0.1756], ["C", 0.3333, 0.1667, 0.1756], ["C", 0.5, 0.5, 0.1756], ["C", 0.6667, 0.8333, 0.1756], ["C", 0.5, 1.0, 0.1756], ["C", 0.6667, 0.3333, 0.1756], ["C", 0.8333, 0.6667, 0.1756], ["C", 0.8333, 0.1667, 0.1756], ["Si", 1.0, 0.5, 0.2162], ["Si", 0.1667, 0.8333, 0.2162], ["Si", 0.0, 0.0, 0.2162], ["Si", 0.1667, 0.3333, 0.2162], ["Si", 0.3333, 0.6667, 0.2162], ["Si", 0.3333, 0.1667, 0.2162], ["Si", 0.5, 0.5, 0.2162], ["Si", 0.6667, 0.8333, 0.2162], ["Si", 0.5, 1.0, 0.2162], ["Si", 0.6667, 0.3333, 0.2162], ["Si", 0.8333, 0.6667, 0.2162], ["Si", 0.8333, 0.1667, 0.2162], ["C", 0.1667, 0.6667, 0.2298], ["C", 0.3333, 0.0, 0.2298], ["C", 0.1667, 0.1667, 0.2298], ["C", 0.3333, 0.5, 0.2298], ["C", 0.5, 0.8333, 0.2298], ["C", 0.5, 0.3333, 0.2298], ["C", 0.6667, 0.6667, 0.2298], ["C", 0.8333, 0.0, 0.2298], ["C", 0.6667, 0.1667, 0.2298], ["C", 0.8333, 0.5, 0.2298], ["C", 0.0, 0.8333, 0.2298], ["C", 0.0, 0.3333, 0.2298], ["H", 0.1667, 0.6667, 0.2527], ["H", 0.3333, 0.0, 0.2527], ["H", 0.1667, 0.1667, 0.2527], ["H", 0.3333, 0.5, 0.2527], ["H", 0.5, 0.8333, 0.2527], ["H", 0.5, 0.3333, 0.2527], ["H", 0.6667, 0.6667, 0.2527], ["H", 0.8333, 0.0, 0.2527], ["H", 0.6667, 0.1667, 0.2527], ["H", 0.8333, 0.5, 0.2527], ["H", 0.0, 0.8333, 0.2527], ["H", 0.0, 0.3333, 0.2527], ["O", 0.8905, 0.2382, 0.627], ["O", 0.3324, 0.238, 0.8505], ["O", 0.751, 0.5785, 0.7294], ["Si", 0.244, 0.6218, 0.6825], ["O", 0.837, 0.816, 0.9275], ["O", 0.8433, 0.4957, 0.9194], ["Zn", 0.7931, 0.4886, 0.8173], ["Si", 0.7013, 0.6919, 0.9477], ["O", 0.9281, 0.2672, 0.7286], ["Si", 0.9705, 0.3983, 0.6451], ["Zn", 0.9261, 0.3103, 0.8309], ["O", 0.6673, 0.8029, 0.9662], ["Si", 0.6485, 0.0678, 0.9458], ["Si", 0.6848, 0.3633, 0.6571], ["O", 0.952, 0.4537, 0.964], ["O", 0.8419, 0.3837, 0.6656], ["O", 0.4838, 0.089, 0.7932], ["Si", 0.4029, 0.7778, 0.9304], ["Zn", 0.5821, 0.5855, 0.8066], ["Si", 0.6262, 0.4504, 0.7109], ["O", 0.9185, 0.8489, 0.7499], ["O", 0.3469, 0.8228, 0.7645], ["O", 0.6302, 0.7932, 0.8798], ["Si", 0.5206, 0.6373, 0.8933], ["O", 0.9172, 0.9177, 0.875], ["Si", 0.4089, 0.9099, 0.7928], ["O", 0.8413, 0.3953, 0.85], ["O", 0.4753, 0.4462, 0.7178], ["O", 0.6168, 0.8209, 0.6257], ["O", 0.0942, 0.055, 0.9169], ["O", 0.7548, 0.1589, 0.806], ["Zn", 0.4883, 0.39, 0.9321], ["O", 0.3171, 0.5522, 0.7025], ["Si", 0.3257, 0.4062, 0.7024], ["O", 0.0999, 0.3222, 0.8174], ["O", 0.6717, 0.1252, 0.7547], ["O", 0.61, 0.5998, 0.9178], ["O", 0.5986, 0.2896, 0.7186], ["O", 0.0912, 0.9867, 0.814], ["O", 0.1758, 0.6982, 0.7019], ["O", 0.2894, 0.8168, 0.9156], ["O", 0.4782, 0.9603, 0.6241], ["O", 0.7405, 0.7456, 0.8334], ["O", 0.67, 0.3458, 0.9658], ["O", 0.0069, 0.5178, 0.6204], ["Zn", 0.9199, 0.8009, 0.8112], ["Zn", 0.0887, 0.15, 0.8076], ["Si", 0.2177, 0.4709, 0.7985], ["O", 0.188, 0.2886, 0.7211], ["O", 0.4513, 0.5092, 0.8702], ["O", 0.7891, 0.1135, 0.9664], ["Zn", 0.749, 0.3947, 0.8831], ["O", 0.8169, 0.6564, 0.9663], ["Si", 0.3267, 0.3371, 0.6365], ["O", 0.794, 0.941, 0.7875], ["O", 0.5504, 0.3431, 0.8879], ["O", 0.7197, 0.3658, 0.7846], ["O", 0.3891, 0.761, 0.6674], ["O", 0.3105, 0.1619, 0.9655], ["O", 0.5533, 0.204, 0.6651], ["O", 0.4702, 0.4801, 0.6235], ["Si", 0.0123, 0.8409, 0.6376], ["Si", 0.8789, 0.9708, 0.7566], ["O", 0.186, 0.3361, 0.6219], ["O", 0.6631, 0.0992, 0.7], ["Si", 0.7649, 0.8589, 0.8579], ["O", 0.5373, 0.8847, 0.8073], ["O", 0.3812, 0.5124, 0.8001], ["O", 0.5128, 0.0381, 0.9665], ["O", 0.0224, 0.1352, 0.7631], ["Si", 0.4603, 0.8062, 0.6358], ["O", 0.0305, 0.0304, 0.9665], ["Zn", 0.9914, 0.6779, 0.9403], ["O", 0.1385, 0.8091, 0.9643], ["Zn", 0.2777, 0.1609, 0.8903], ["O", 0.376, 0.0238, 0.7053], ["O", 0.1513, 0.8371, 0.6223], ["O", 0.28, 0.8655, 0.8178], ["Zn", 0.1776, 0.7207, 0.743], ["O", 0.7691, 0.6437, 0.7857], ["O", 0.5423, 0.5246, 0.9654], ["Si", 0.858, 0.6715, 0.7552], ["O", 0.273, 0.9876, 0.8749], ["O", 0.7766, 0.0021, 0.8422], ["O", 0.0438, 0.7929, 0.9026], ["O", 0.6642, 0.4784, 0.6766], ["O", 0.7896, 0.9879, 0.7308], ["Si", 0.2028, 0.828, 0.8884], ["O", 0.1188, 0.4794, 0.6646], ["Si", 0.0741, 0.2869, 0.7438], ["Zn", 0.2688, 0.0414, 0.8338], ["O", 0.9891, 0.6728, 0.8244], ["O", 0.0343, 0.8502, 0.6711], ["O", 0.7258, 0.2187, 0.9264], ["O", 0.3526, 0.7081, 0.9624], ["O", 0.5983, 0.4455, 0.8327], ["Si", 0.654, 0.1994, 0.7833], ["O", 0.8649, 0.6994, 0.624], ["O", 0.3178, 0.3386, 0.6707], ["O", 0.5679, 0.9205, 0.9271], ["O", 0.9966, 0.6555, 0.759], ["O", 0.1794, 0.5867, 0.813], ["Si", 0.7635, 0.1254, 0.7272], ["O", 0.2951, 0.2806, 0.9218], ["O", 0.3983, 0.6509, 0.9107], ["O", 0.009, 0.9827, 0.6237], ["O", 0.3316, 0.1959, 0.6237], ["O", 0.675, 0.376, 0.6228], ["O", 0.1476, 0.424, 0.7657], ["Si", 0.1495, 0.7024, 0.8293], ["Si", 0.7097, 0.9886, 0.8102], ["Si", 0.5359, 0.1444, 0.6979], ["O", 0.1812, 0.7105, 0.864], ["Si", 0.9688, 0.8976, 0.9063], ["O", 0.1604, 0.3023, 0.9639], ["Zn", 0.2062, 0.8929, 0.6883], ["Si", 0.174, 0.1665, 0.9474], ["O", 0.3326, 0.6676, 0.6189], ["Si", 0.4865, 0.3829, 0.8588], ["Si", 0.8027, 0.3757, 0.944]]}, "structure_after_r2scan": {"lattice_angstrom": [[9.228, 5.328, 0.0], [-9.228, 5.328, 0.0], [0.0, 0.0, 46.577]], "sites_fractional": [["Si", 0.0025, 0.5065, 0.5861], ["Si", 0.1661, 0.8359, 0.5874], ["Si", 0.0014, 0.9999, 0.5889], ["Si", 0.1692, 0.3356, 0.5867], ["Si", 0.331, 0.6658, 0.5844], ["Si", 0.3333, 0.1708, 0.5884], ["Si", 0.4975, 0.5003, 0.5884], ["Si", 0.6598, 0.8337, 0.5906], ["Si", 0.4977, 0.9969, 0.5894], ["Si", 0.6678, 0.341, 0.5888], ["Si", 0.8381, 0.6728, 0.589], ["Si", 0.8457, 0.1825, 0.5923], ["C", 0.167, 0.6713, 0.5733], ["C", 0.3353, 0.0041, 0.5759], ["C", 0.1654, 0.1665, 0.5744], ["C", 0.3342, 0.5006, 0.5732], ["C", 0.5005, 0.8356, 0.5734], ["C", 0.5006, 0.3357, 0.5746], ["C", 0.6669, 0.6694, 0.5771], ["C", 0.8327, 0.0049, 0.5788], ["C", 0.6694, 0.1701, 0.5785], ["C", 0.8337, 0.5044, 0.5746], ["C", 0.0003, 0.836, 0.5735], ["C", 0.004, 0.3386, 0.5743], ["Si", 0.1663, 0.6676, 0.5335], ["Si", 0.3338, 0.0009, 0.5347], ["Si", 0.1662, 0.166, 0.5342], ["Si", 0.3336, 0.4996, 0.5335], ["Si", 0.5008, 0.8341, 0.5339], ["Si", 0.5, 0.3336, 0.5344], ["Si", 0.6666, 0.6672, 0.5352], ["Si", 0.8328, 0.0011, 0.5358], ["Si", 0.6674, 0.1669, 0.5357], ["Si", 0.8331, 0.5011, 0.5343], ["Si", 0.9999, 0.8336, 0.5339], ["Si", 0.0004, 0.3335, 0.5342], ["C", 0.1667, 0.5, 0.5209], ["C", 0.3333, 0.8333, 0.5209], ["C", 0.1667, 1.0, 0.5209], ["C", 0.3333, 0.3333, 0.5209], ["C", 0.5, 0.6667, 0.5209], ["C", 0.5, 0.1667, 0.5209], ["C", 0.6667, 0.5, 0.5209], ["C", 0.8333, 0.8333, 0.5209], ["C", 0.6667, 1.0, 0.5209], ["C", 0.8333, 0.3333, 0.5209], ["C", 0.0, 0.6667, 0.5209], ["C", 0.0, 0.1667, 0.5209], ["Si", 0.1667, 0.5, 0.4803], ["Si", 0.3333, 0.8333, 0.4803], ["Si", 0.1667, 1.0, 0.4803], ["Si", 0.3333, 0.3333, 0.4803], ["Si", 0.5, 0.6667, 0.4803], ["Si", 0.5, 0.1667, 0.4803], ["Si", 0.6667, 0.5, 0.4803], ["Si", 0.8333, 0.8333, 0.4803], ["Si", 0.6667, 1.0, 0.4803], ["Si", 0.8333, 0.3333, 0.4803], ["Si", 0.0, 0.6667, 0.4803], ["Si", 0.0, 0.1667, 0.4803], ["C", 0.1667, 0.6667, 0.4667], ["C", 0.3333, 0.0, 0.4667], ["C", 0.1667, 0.1667, 0.4667], ["C", 0.3333, 0.5, 0.4667], ["C", 0.5, 0.8333, 0.4667], ["C", 0.5, 0.3333, 0.4667], ["C", 0.6667, 0.6667, 0.4667], ["C", 0.8333, 0.0, 0.4667], ["C", 0.6667, 0.1667, 0.4667], ["C", 0.8333, 0.5, 0.4667], ["C", 0.0, 0.8333, 0.4667], ["C", 0.0, 0.3333, 0.4667], ["Si", 0.1667, 0.6667, 0.4262], ["Si", 0.3333, 0.0, 0.4262], ["Si", 0.1667, 0.1667, 0.4262], ["Si", 0.3333, 0.5, 0.4262], ["Si", 0.5, 0.8333, 0.4262], ["Si", 0.5, 0.3333, 0.4262], ["Si", 0.6667, 0.6667, 0.4262], ["Si", 0.8333, 0.0, 0.4262], ["Si", 0.6667, 0.1667, 0.4262], ["Si", 0.8333, 0.5, 0.4262], ["Si", 0.0, 0.8333, 0.4262], ["Si", 0.0, 0.3333, 0.4262], ["C", 1.0, 0.5, 0.4128], ["C", 0.1667, 0.8333, 0.4128], ["C", 0.0, 0.0, 0.4128], ["C", 0.1667, 0.3333, 0.4128], ["C", 0.3333, 0.6667, 0.4128], ["C", 0.3333, 0.1667, 0.4128], ["C", 0.5, 0.5, 0.4128], ["C", 0.6667, 0.8333, 0.4128], ["C", 0.5, 1.0, 0.4128], ["C", 0.6667, 0.3333, 0.4128], ["C", 0.8333, 0.6667, 0.4128], ["C", 0.8333, 0.1667, 0.4128], ["Si", 1.0, 0.5, 0.3721], ["Si", 0.1667, 0.8333, 0.3721], ["Si", 0.0, 0.0, 0.3721], ["Si", 0.1667, 0.3333, 0.3721], ["Si", 0.3333, 0.6667, 0.3721], ["Si", 0.3333, 0.1667, 0.3721], ["Si", 0.5, 0.5, 0.3721], ["Si", 0.6667, 0.8333, 0.3721], ["Si", 0.5, 1.0, 0.3721], ["Si", 0.6667, 0.3333, 0.3721], ["Si", 0.8333, 0.6667, 0.3721], ["Si", 0.8333, 0.1667, 0.3721], ["C", 0.1667, 0.6667, 0.3586], ["C", 0.3333, 0.0, 0.3586], ["C", 0.1667, 0.1667, 0.3586], ["C", 0.3333, 0.5, 0.3586], ["C", 0.5, 0.8333, 0.3586], ["C", 0.5, 0.3333, 0.3586], ["C", 0.6667, 0.6667, 0.3586], ["C", 0.8333, 0.0, 0.3586], ["C", 0.6667, 0.1667, 0.3586], ["C", 0.8333, 0.5, 0.3586], ["C", 0.0, 0.8333, 0.3586], ["C", 0.0, 0.3333, 0.3586], ["H", 0.1667, 0.6667, 0.3356], ["H", 0.3333, 0.0, 0.3356], ["H", 0.1667, 0.1667, 0.3356], ["H", 0.3333, 0.5, 0.3356], ["H", 0.5, 0.8333, 0.3356], ["H", 0.5, 0.3333, 0.3356], ["H", 0.6667, 0.6667, 0.3356], ["H", 0.8333, 0.0, 0.3356], ["H", 0.6667, 0.1667, 0.3356], ["H", 0.8333, 0.5, 0.3356], ["H", 0.0, 0.8333, 0.3356], ["H", 0.0, 0.3333, 0.3356], ["Si", 0.992, 0.4872, 0.9998], ["Si", 0.1587, 0.8247, 0.9983], ["Si", 0.0048, 0.0019, 0.0005], ["Si", 0.1651, 0.3251, 0.9985], ["Si", 0.3357, 0.671, 0.9976], ["Si", 0.3275, 0.1607, 0.0005], ["Si", 0.5039, 0.4996, 0.9999], ["Si", 0.6665, 0.8257, 0.001], ["Si", 0.4988, 0.0033, 0.001], ["Si", 0.6646, 0.3322, 0.0014], ["Si", 0.8313, 0.6637, 0.0022], ["Si", 0.8252, 0.1525, 0.0008], ["C", 0.163, 0.6584, 0.0116], ["C", 0.3281, 0.9936, 0.0129], ["C", 0.1676, 0.1662, 0.0152], ["C", 0.3331, 0.4998, 0.0106], ["C", 0.5014, 0.8344, 0.0126], ["C", 0.497, 0.3294, 0.0131], ["C", 0.6654, 0.6622, 0.0154], ["C", 0.8328, 0.993, 0.0138], ["C", 0.6666, 0.1668, 0.0145], ["C", 0.8328, 0.4973, 0.0141], ["C", 0.9981, 0.8312, 0.0136], ["C", 0.9964, 0.3239, 0.0121], ["Si", 0.166, 0.6649, 0.0532], ["Si", 0.3317, 0.9984, 0.0537], ["Si", 0.1669, 0.1668, 0.0545], ["Si", 0.3331, 0.5, 0.0529], ["Si", 0.5001, 0.8334, 0.0537], ["Si", 0.4991, 0.3326, 0.054], ["Si", 0.6665, 0.6661, 0.0549], ["Si", 0.8335, 0.9986, 0.0542], ["Si", 0.6668, 0.1669, 0.0545], ["Si", 0.8336, 0.4997, 0.0545], ["Si", 0.9999, 0.8334, 0.054], ["Si", 0.9996, 0.3314, 0.0535], ["C", 0.1667, 0.5, 0.0675], ["C", 0.3333, 0.8333, 0.0675], ["C", 0.1667, 1.0, 0.0675], ["C", 0.3333, 0.3333, 0.0675], ["C", 0.5, 0.6667, 0.0675], ["C", 0.5, 0.1667, 0.0675], ["C", 0.6667, 0.5, 0.0675], ["C", 0.8333, 0.8333, 0.0675], ["C", 0.6667, 1.0, 0.0675], ["C", 0.8333, 0.3333, 0.0675], ["C", 0.0, 0.6667, 0.0675], ["C", 0.0, 0.1667, 0.0675], ["Si", 0.1667, 0.5, 0.1081], ["Si", 0.3333, 0.8333, 0.1081], ["Si", 0.1667, 1.0, 0.1081], ["Si", 0.3333, 0.3333, 0.1081], ["Si", 0.5, 0.6667, 0.1081], ["Si", 0.5, 0.1667, 0.1081], ["Si", 0.6667, 0.5, 0.1081], ["Si", 0.8333, 0.8333, 0.1081], ["Si", 0.6667, 1.0, 0.1081], ["Si", 0.8333, 0.3333, 0.1081], ["Si", 0.0, 0.6667, 0.1081], ["Si", 0.0, 0.1667, 0.1081], ["C", 0.1667, 0.6667, 0.1217], ["C", 0.3333, 0.0, 0.1217], ["C", 0.1667, 0.1667, 0.1217], ["C", 0.3333, 0.5, 0.1217], ["C", 0.5, 0.8333, 0.1217], ["C", 0.5, 0.3333, 0.1217], ["C", 0.6667, 0.6667, 0.1217], ["C", 0.8333, 0.0, 0.1217], ["C", 0.6667, 0.1667, 0.1217], ["C", 0.8333, 0.5, 0.1217], ["C", 0.0, 0.8333, 0.1217], ["C", 0.0, 0.3333, 0.1217], ["Si", 0.1667, 0.6667, 0.1622], ["Si", 0.3333, 0.0, 0.1622], ["Si", 0.1667, 0.1667, 0.1622], ["Si", 0.3333, 0.5, 0.1622], ["Si", 0.5, 0.8333, 0.1622], ["Si", 0.5, 0.3333, 0.1622], ["Si", 0.6667, 0.6667, 0.1622], ["Si", 0.8333, 0.0, 0.1622], ["Si", 0.6667, 0.1667, 0.1622], ["Si", 0.8333, 0.5, 0.1622], ["Si", 0.0, 0.8333, 0.1622], ["Si", 0.0, 0.3333, 0.1622], ["C", 1.0, 0.5, 0.1756], ["C", 0.1667, 0.8333, 0.1756], ["C", 0.0, 0.0, 0.1756], ["C", 0.1667, 0.3333, 0.1756], ["C", 0.3333, 0.6667, 0.1756], ["C", 0.3333, 0.1667, 0.1756], ["C", 0.5, 0.5, 0.1756], ["C", 0.6667, 0.8333, 0.1756], ["C", 0.5, 1.0, 0.1756], ["C", 0.6667, 0.3333, 0.1756], ["C", 0.8333, 0.6667, 0.1756], ["C", 0.8333, 0.1667, 0.1756], ["Si", 1.0, 0.5, 0.2162], ["Si", 0.1667, 0.8333, 0.2162], ["Si", 0.0, 0.0, 0.2162], ["Si", 0.1667, 0.3333, 0.2162], ["Si", 0.3333, 0.6667, 0.2162], ["Si", 0.3333, 0.1667, 0.2162], ["Si", 0.5, 0.5, 0.2162], ["Si", 0.6667, 0.8333, 0.2162], ["Si", 0.5, 1.0, 0.2162], ["Si", 0.6667, 0.3333, 0.2162], ["Si", 0.8333, 0.6667, 0.2162], ["Si", 0.8333, 0.1667, 0.2162], ["C", 0.1667, 0.6667, 0.2298], ["C", 0.3333, 0.0, 0.2298], ["C", 0.1667, 0.1667, 0.2298], ["C", 0.3333, 0.5, 0.2298], ["C", 0.5, 0.8333, 0.2298], ["C", 0.5, 0.3333, 0.2298], ["C", 0.6667, 0.6667, 0.2298], ["C", 0.8333, 0.0, 0.2298], ["C", 0.6667, 0.1667, 0.2298], ["C", 0.8333, 0.5, 0.2298], ["C", 0.0, 0.8333, 0.2298], ["C", 0.0, 0.3333, 0.2298], ["H", 0.1667, 0.6667, 0.2527], ["H", 0.3333, 0.0, 0.2527], ["H", 0.1667, 0.1667, 0.2527], ["H", 0.3333, 0.5, 0.2527], ["H", 0.5, 0.8333, 0.2527], ["H", 0.5, 0.3333, 0.2527], ["H", 0.6667, 0.6667, 0.2527], ["H", 0.8333, 0.0, 0.2527], ["H", 0.6667, 0.1667, 0.2527], ["H", 0.8333, 0.5, 0.2527], ["H", 0.0, 0.8333, 0.2527], ["H", 0.0, 0.3333, 0.2527], ["O", 0.8908, 0.2345, 0.6268], ["O", 0.3425, 0.2249, 0.8517], ["O", 0.746, 0.5596, 0.7302], ["Si", 0.2455, 0.616, 0.6825], ["O", 0.8337, 0.8128, 0.9278], ["O", 0.8466, 0.4911, 0.9194], ["Zn", 0.7967, 0.4609, 0.8196], ["Si", 0.6989, 0.6857, 0.9481], ["O", 0.9245, 0.2523, 0.7321], ["Si", 0.9712, 0.3935, 0.645], ["Zn", 0.9265, 0.2754, 0.834], ["O", 0.6645, 0.7981, 0.9661], ["Si", 0.6482, 0.0639, 0.9455], ["Si", 0.6843, 0.3535, 0.6572], ["O", 0.9536, 0.4523, 0.9642], ["O", 0.8432, 0.3789, 0.6657], ["O", 0.4794, 0.066, 0.7953], ["Si", 0.4045, 0.7706, 0.9307], ["Zn", 0.587, 0.563, 0.8078], ["Si", 0.6205, 0.4349, 0.7113], ["O", 0.9154, 0.8295, 0.7492], ["O", 0.3418, 0.8013, 0.7659], ["O", 0.6279, 0.7803, 0.8787], ["Si", 0.5213, 0.6269, 0.8937], ["O", 0.9188, 0.909, 0.8755], ["Si", 0.4067, 0.8871, 0.7943], ["O", 0.8409, 0.3627, 0.8518], ["O", 0.4709, 0.4332, 0.7183], ["O", 0.617, 0.8187, 0.6256], ["O", 0.0935, 0.0504, 0.917], ["O", 0.7545, 0.1409, 0.8057], ["Zn", 0.4923, 0.3799, 0.9322], ["O", 0.3167, 0.5456, 0.7029], ["Si", 0.3237, 0.3987, 0.7024], ["O", 0.1002, 0.2929, 0.8191], ["O", 0.6612, 0.1057, 0.7553], ["O", 0.6133, 0.5934, 0.9179], ["O", 0.593, 0.2743, 0.7189], ["O", 0.0961, 0.9646, 0.8144], ["O", 0.1752, 0.6911, 0.7017], ["O", 0.2869, 0.8047, 0.9165], ["O", 0.4769, 0.9567, 0.6242], ["O", 0.7475, 0.7329, 0.8339], ["O", 0.6706, 0.3419, 0.9655], ["O", 0.0066, 0.5138, 0.6207], ["Zn", 0.9242, 0.7775, 0.8119], ["Zn", 0.0883, 0.1238, 0.8053], ["Si", 0.2201, 0.4451, 0.8012], ["O", 0.184, 0.28, 0.7206], ["O", 0.4518, 0.4939, 0.8716], ["O", 0.7887, 0.1119, 0.9663], ["Zn", 0.7507, 0.3726, 0.8845], ["O", 0.8167, 0.653, 0.9664], ["Si", 0.3264, 0.3346, 0.6363], ["O", 0.8005, 0.9279, 0.7878], ["O", 0.5548, 0.3315, 0.8906], ["O", 0.7068, 0.3444, 0.7867], ["O", 0.3914, 0.7551, 0.6676], ["O", 0.3125, 0.1603, 0.9655], ["O", 0.5568, 0.1917, 0.6652], ["O", 0.4695, 0.4776, 0.6235], ["Si", 0.0115, 0.8391, 0.6375], ["Si", 0.8791, 0.9527, 0.7563], ["O", 0.1858, 0.334, 0.6219], ["O", 0.6673, 0.0902, 0.7007], ["Si", 0.7677, 0.8459, 0.8581], ["O", 0.5395, 0.8645, 0.8072], ["O", 0.3834, 0.4845, 0.8026], ["O", 0.5126, 0.0341, 0.9662], ["O", 0.0277, 0.1148, 0.7624], ["Si", 0.4612, 0.8038, 0.6359], ["O", 0.0317, 0.0287, 0.9663], ["Zn", 0.9918, 0.6702, 0.9414], ["O", 0.1394, 0.8078, 0.9643], ["Zn", 0.273, 0.1489, 0.8907], ["O", 0.3779, 0.0072, 0.7049], ["O", 0.1504, 0.835, 0.6223], ["O", 0.2807, 0.8403, 0.8198], ["Zn", 0.1784, 0.71, 0.7427], ["O", 0.7701, 0.6282, 0.786], ["O", 0.5429, 0.5207, 0.9651], ["Si", 0.856, 0.6531, 0.7555], ["O", 0.2724, 0.9742, 0.8758], ["O", 0.7805, 0.9889, 0.8419], ["O", 0.0426, 0.7859, 0.9037], ["O", 0.6583, 0.464, 0.6771], ["O", 0.7867, 0.9729, 0.7317], ["Si", 0.1992, 0.8153, 0.8895], ["O", 0.12, 0.4739, 0.6646], ["Si", 0.0745, 0.2712, 0.745], ["Zn", 0.2726, 0.0259, 0.835], ["O", 0.989, 0.6437, 0.8242], ["O", 0.0346, 0.8481, 0.671], ["O", 0.7268, 0.2154, 0.926], ["O", 0.3531, 0.7019, 0.9626], ["O", 0.6113, 0.4354, 0.8362], ["Si", 0.6477, 0.1789, 0.7845], ["O", 0.8645, 0.6977, 0.624], ["O", 0.3174, 0.3344, 0.6706], ["O", 0.5678, 0.9164, 0.9266], ["O", 0.996, 0.639, 0.7588], ["O", 0.1847, 0.5617, 0.8165], ["Si", 0.7605, 0.1106, 0.7288], ["O", 0.2965, 0.2756, 0.9216], ["O", 0.4009, 0.6444, 0.9109], ["O", 0.0084, 0.9806, 0.6237], ["O", 0.331, 0.1935, 0.6236], ["O", 0.6734, 0.369, 0.6232], ["O", 0.1503, 0.4011, 0.7684], ["Si", 0.15, 0.6781, 0.8311], ["Si", 0.7114, 0.9714, 0.8099], ["Si", 0.5371, 0.1311, 0.6979], ["O", 0.1731, 0.6926, 0.866], ["Si", 0.9681, 0.8909, 0.9073], ["O", 0.161, 0.3002, 0.9637], ["Zn", 0.2058, 0.885, 0.6873], ["Si", 0.1758, 0.1647, 0.9476], ["O", 0.3329, 0.6664, 0.619], ["Si", 0.4928, 0.3704, 0.8612], ["Si", 0.8046, 0.3721, 0.9442]]}, "definitions": "The barrier for holes is the channel's valence edge less the insulator's, and that for electrons is the insulator's conduction edge less the channel's. By our own rule, the glass's valence edge passes over one filled level for every 20 anions, which in oxides usually puts it 0.2 to 0.7 eV under the highest, and with nitrogen can put it further. Its conduction edge passes over up to as many empty levels that are spread over fewer than ten atoms.", "run_times": ["r²SCAN and HSE06 on the channel's crystal (8 atoms): 8 s on 16 vCPUs (Intel Xeon).", "melt, quench and vibrations of the glass with PET-MAD, 6 runs (119 atoms): 2,493 to 3,565 s each on 4 vCPUs (AMD EPYC).", "r²SCAN relaxation of the glass in the DFT code, 6 runs (119 atoms): 314 to 859 s each on 16 vCPUs (AMD EPYC).", "levels of the glass in the DFT code, once with HSE06 and twice with dielectric-dependent PBE0, 6 runs (119 atoms): 268 to 503 s each on 16 vCPUs (AMD EPYC, Intel Xeon).", "melt and quench of the insulator on the channel with PET-MAD, 10 runs (288 atoms): 890 to 1,532 s each on 16 vCPUs (AMD EPYC, Intel Xeon).", "r²SCAN relaxation of the stack in the DFT code, 10 runs (384 atoms): 181 to 526 s each on 16 vCPUs (AMD EPYC, Intel Xeon)."]}